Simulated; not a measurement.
{"what": "One Ar atom of 15 eV hits bare Mo(110), along the normal, as an ion from a plasma would", "aimed_at": "a point 0.1 Å from the middle of the widest gap between the top atoms", "series": "Other records change one of the energy, the projectile, the angle, the aim and the surface.", "method": "Born–Oppenheimer dynamics on r²SCAN forces from plane-wave PAW DFT in VASP, at a cutoff of 400 eV, with the PAW files Mo_sv_GW and Ar_GW, the Γ point, Gaussian smearing of 0.2 eV and no dipole correction. Our script moved the atoms by velocity Verlet, with a varying time step. The slab was relaxed in r²SCAN, to forces of 0.03 eV/Å, and starts at rest, with no thermal or zero-point motion. The Ar arrives as a neutral atom with 15 eV far from the surface, and stands for an ion that has been neutralised on its way in. The atoms at the slab's back are on weak springs, with friction and a mass of at least 16 daltons, so that they take up the shock as a deep solid would. Atoms over 5.4 Å to the side of the first contact have a weaker friction, which takes up what would have spread sideways, unless the projectile has touched them or they're off their sites. Spin-polarised states are tried as atoms come loose, but only for H and for those with two or more unpaired electrons when free, and not always for fast ones, which can be taken out from 1 Å beyond a bond's length. If a trial's state is lower, and the atom or group that gains the moment is loose, that gets the difference back as motion, having been pulled back by too high a state. Otherwise the difference is lost. Whatever comes clear of the slab is taken out of the cell, and its energy is corrected for the rest of its way by calculating it and the slab apart. The run ends 60 fs after the last atom had 1 eV or was on its way out, or at a limit of time or steps. It goes on for up to 510 fs after the hardest collision while a halogen, or a projectile heavier than He, is driven in and most of the energy is potential, since it may then rebound. If a bond has changed, an atom other than H is over 2 Å from its place, or the slab has gained or lost an atom, it's then relaxed with its back held, which is a sudden quench.", "surface": "The slab was cut from the bulk crystal, with 5 atomic layers. The lowest 2 are held at the bulk's places. For this impact it was repeated sideways, to 2.17 times the area. The cell is Mo₁₃₀, over 182 Å², and 8.8 Å thick. Here only 26 atoms count as its back, and the rest are free.", "known_errors": "This is one trajectory, and no yield or mean. The first collision changes smoothly with the aim and the energy, but what leaves and what damage stays can change wholly with a shift of a few tenths of an Å, as a real surface's vibrations would bring. The surface is undamaged, where one under a plasma is soon disordered. The electrons stay in their ground state, so an ion's neutralisation energy and any heating of the electrons are left out. Along the part of its path that lies no more than 1 Å outside the slab, Lindhard and Scharff's formula puts the projectile's loss to them at 0.2 eV (1% of its energy), which is only a rough guide for so slow an atom. The usual cells' sizes and frictions were tested with the learned potential NEP89 and a ZBL repulsion, on 780 impacts of Ar at 25 to 75 eV on 13 surfaces, against cells of about 800 to 1,500 atoms, which for the amorphous ones were wider but no deeper. The projectile's fate was the same in 97%, and the energy that it kept differed by a mean 0.4% of the impact's. Where either cell lost an atom off its top, both lost as many in about 70%. The counts of broken bonds differed by 28% of their mean. In r²SCAN this method passed our check against measured scattering and trapping of noble gases on Pt and W, which doesn't test damage or sputtering. For Xe of 4 to 14 eV on Pt(111), the 89 of 96 trajectories that left at the measured angles lost a mean 47% of their energy, against 53% measured at 800 K (Rettner, Barker and Bethune, Phys. Rev. Lett. 67, 2183 (1991), read off a later replot). Their mean error was 11% of the loss, and 34% of its larger changes, of which 94% had the right sign. That met the mark that we had set beforehand. Of He atoms of 8, 15 and 25 eV on W(100), in a narrower cell of 64 atoms with the c(2×2) reconstruction, 0 of 32, 4 of 32, 9 of 32 weren't reflected, which a thin slab and a short run overstate, against 1%, 6%, 20% measured (van Gorkum and Kornelsen, Radiat. Eff. 52, 25 (1980)). That met the mark that we had set beforehand.", "depths": "Depths count down from the host's top, which is the highest atom of its own elements in the slab at rest, outside any loose molecule, and are negative above that. Bonds are judged by distance.", "first_atoms_near_the_line_of_flight_in_r²SCAN": [{"atom": "Mo", "depth_Å": 0.0, "off_the_line_by_Å": 1.56, "bonded_to": "10 Mo", "its_shortest_bond_Å": 2.64, "Bader_charge_e": -0.06}, {"atom": "Mo", "depth_Å": 0.0, "off_the_line_by_Å": 1.72, "bonded_to": "10 Mo", "its_shortest_bond_Å": 2.64, "Bader_charge_e": -0.06}, {"atom": "Mo", "depth_Å": 0.0, "off_the_line_by_Å": 1.75, "bonded_to": "10 Mo", "its_shortest_bond_Å": 2.64, "Bader_charge_e": -0.06}, {"atom": "Mo", "depth_Å": 2.12, "off_the_line_by_Å": 0.51, "bonded_to": "14 Mo", "its_shortest_bond_Å": 2.64, "Bader_charge_e": 0.06}], "outcome_in_r²SCAN": "The Ar is reflected, and keeps 3.12 eV (20.8% of its energy). Nothing else leaves within 211 fs. No bond is left broken or new.", "the_trajectory_in_r²SCAN": {"fs": 211, "steps": 67, "the_projectile's_greatest_depth_Å": -0.66, "its_closest_approaches_Å": {"Mo": 1.9}, "what_came_clear": [{"what": "Ar", "through": "the top", "clear_after_fs": 153, "kinetic_energy_far_away_eV": 3.12, "degrees_from_the_normal": 8, "turned_by_degrees": 172, "cost_of_the_rest_of_its_way_when_taken_out_eV": 0.03}], "greatest_kinetic_energy_of_one_of_the_slab's_atoms_eV": {"Mo": {"in_the_trajectory": 2.72, "from_a_head-on_collision_of_two_free_atoms": 12.45}}, "where_the_energy_is_at_the_end_eV": {"the_motion_of_all_that_left": 3.12, "the_motion_of_all_that_stayed": 5.65, "potential_energy": 5.11, "taken_up_by_friction": 1.23, "lost_by_the_total's_error": -0.12}, "some_steps": {"columns": ["fs", "the projectile's depth, Å", "its kinetic energy, eV", "its nearest atom, Å", "the slab's kinetic energy, eV", "the potential energy, eV"], "rows": [[1.3, -3.94, 15.03, "Mo 4.24", 0.0, -0.03], [8.9, -3.29, 14.99, "Mo 3.64", 0.0, 0.03], [16.6, -2.64, 14.63, "Mo 3.07", 0.0, 0.38], [24.4, -1.99, 13.48, "Mo 2.53", 0.01, 1.51], [32.9, -1.35, 9.86, "Mo 2.08", 0.12, 5.01], [41.6, -0.86, 3.34, "Mo 1.90", 1.38, 10.31], [49.9, -0.67, 0.25, "Mo 1.92", 4.58, 10.18], [77.5, -1.18, 2.21, "Mo 2.74", 5.26, 7.58], [96.1, -1.83, 2.92, "Mo 3.20", 4.23, 7.88], [113.1, -2.48, 3.12, "Mo 3.58", 3.72, 8.15], [129.8, -3.12, 3.16, "Mo 3.99", 2.72, 9.04], [146.4, -3.76, 3.16, "Mo 4.47", 2.66, 8.95], [187.1, null, null, null, 4.61, 6.51]]}}, "the_hardest_collision": {"about": "The step with the greatest force on the projectile, before anything had left. Its potential energy counts from the slab at rest and the projectile far away, and is a single point in each method on r²SCAN's structures. ", "fs": 41.6, "depth_Å": -0.86, "nearest_atom": "Mo", "distance_Å": 1.9, "r²SCAN_force_eV_per_Å": 16.8, "the_projectile's_kinetic_energy_eV": 3.34, "potential_energy_eV": {"r²SCAN": 10.32, "r²SCAN+rVV10": 10.08, "PBEsol": 9.27, "RPBE": 11.12}, "the_methods'_spread": "1.85 eV, which is 12% of the impact's energy"}, "starting_structure": {"about": "36 atoms at and beneath the first contact, relaxed in r²SCAN. All places are in Cartesian Å, with x and y from the aim, and z from the host's top. The line of flight crosses x = y = 0 at z = 0.00.", "cell": [[8.532, -10.725, 0.0], [13.745, 4.022, 0.0], [0.0, 0.0, 22.8]], "atoms": ["Mo 1.12 1.08 0.00", "Mo 0.64 -1.60 0.00", "Mo -1.73 -0.26 0.00", "Mo -1.25 2.42 0.00", "Mo 3.49 -0.26 0.00", "Mo -2.20 -2.94 0.00", "Mo 1.59 3.76 0.00", "Mo 3.01 -2.94 0.00", "Mo -4.10 1.08 0.00", "Mo 0.17 -4.28 0.00", "Mo 3.96 2.42 0.00", "Mo -4.57 -1.60 0.00", "Mo -0.78 5.11 0.00", "Mo -3.62 3.76 0.00", "Mo -0.31 0.41 -2.12", "Mo 2.06 -0.93 -2.12", "Mo -0.78 -2.27 -2.12", "Mo 2.54 1.75 -2.12", "Mo 0.17 3.09 -2.12", "Mo -2.68 1.75 -2.12", "Mo -3.15 -0.93 -2.12", "Mo 1.59 -3.61 -2.12", "Mo 4.91 0.41 -2.12", "Mo -2.20 4.43 -2.12", "Mo 4.43 -2.27 -2.12", "Mo -1.25 -4.95 -2.12", "Mo -3.62 -3.61 -2.12", "Mo 3.01 4.43 -2.12", "Mo -5.52 0.41 -2.12", "Mo 1.12 1.08 -4.37", "Mo 0.64 -1.60 -4.37", "Mo -1.73 -0.26 -4.37", "Mo -1.25 2.42 -4.37", "Mo 3.49 -0.26 -4.37", "Mo -2.20 -2.94 -4.37", "Mo 1.59 3.76 -4.37"]}, "run_times": ["r²SCAN relaxation in VASP, 2 runs (130 atoms): 4,029 to 4,378 s each on 32 vCPUs (AMD EPYC).", "single points of a free atom or molecule in VASP, in several spin states (r²SCAN) (1 atoms): 32 s on 16 vCPUs (AMD EPYC).", "a leg of a r²SCAN trajectory in VASP, 2 runs (131 atoms): 5,615 to 12,466 s each on 32 vCPUs (AMD EPYC).", "single points in VASP (r²SCAN, r²SCAN+rVV10, PBEsol, RPBE), 2 runs (130 to 131 atoms): 2,795 to 2,930 s each on 32 vCPUs (AMD EPYC).", "single points of a free atom or molecule in VASP, in several spin states (r²SCAN, r²SCAN+rVV10, PBEsol, RPBE) (1 atoms): 54 s on 16 vCPUs (AMD EPYC).", "r²SCAN single point in VASP, with Bader's charges by critic2 (130 atoms): 1,314 s on 32 vCPUs (AMD EPYC)."]}